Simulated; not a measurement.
{"formula": "YCu11Al", "space_group": "C2/m", "property": "relaxed structure and formation energy", "method": {"name": "r²SCAN", "program": "dft", "known_error": "On alloys and other crystals with few anions or none in our tests, it missed measured formation enthalpies by 0.05 eV per atom and volumes by 1.5% on average. Its competing phases and elements may have used any of our builds. Put on one zero, their energies agreed within 0.13 meV per atom in nine of ten, but about one magnetic run in fifty ended in another state."}, "notes": ["A learned potential took the relaxation's first steps, and DFT finished it. No distortion of lower symmetry was looked for, except any that an order of spins or orbitals brings, so the crystal may be unstable against one.", "The hull is built from a list of measured and predicted phases of these elements, in the same method. Most of those were relaxed by a learned potential and then loosely by DFT, which in a few left the potential's cell as it was.", "In our tests the cohesive energies of 22 transition metals missed by 0.4 eV per atom on average, and a compound carries its elements' errors in proportion.", "The states at the Fermi level are averaged over about 0.1 eV.", "A label such as Cu1 counts that element's sites, in the structure's order.", "The formation energy is relative to hcp Y (ferromagnetic in r²SCAN, unlike the real metal; the moments lower that metal by about 40 meV per Y atom), fcc Cu and fcc Al.", "Our list of phases has no other structure of this formula, so none was compared."], "values": {"formation_energy_eV_per_atom": -0.134, "energy_above_hull_meV_per_atom": 20, "cohesive_energy_eV_per_atom": 4.02, "band_gap_eV": 0.0, "states_at_fermi_level_per_eV_per_atom": 0.36, "unenhanced_sommerfeld_coefficient_mJ_per_K2_per_mol_of_atoms": 0.84, "density_g_per_cm3": 7.93, "volume_Å3_per_atom": 13.13, "magnetic_order": "none", "dimensions_of_bonding": 3, "is_polar": false, "nearest_neighbours_Å": {"Cu–Al": 2.4, "Cu–Cu": 2.4, "Y–Cu": 3.0}, "neighbours": {"Y": "18 Cu at 3.00 to 3.25 Å and 2 Al at 3.25 Å", "Cu1": "2 Al at 2.40 Å, 8 Cu (4 at 2.46 and 4 at 2.58 Å) and 2 Y at 3.25 Å [icosahedron]", "Cu2": "10 Cu at 2.40 to 2.59 Å and 2 Y at 3.18 Å [icosahedron]", "Cu3": "9 Cu at 2.42 to 2.69 Å, 1 Al at 2.45 Å and 2 Y at 3.05 Å [distorted icosahedron]", "Cu4": "12 Cu at 2.44 to 3.02 Å, 1 Al at 2.60 Å and 1 Y at 3.00 Å", "Al": "10 Cu (2 at 2.40, 4 at 2.45 and 4 at 2.60 Å) and 2 Y at 3.25 Å [icosahedron]"}, "lowest_mixture_of_other_formulas": [{"formula": "Cu", "share_of_atoms": 0.538}, {"formula": "YCu4Al", "space_group": "Cmmm", "share_of_atoms": 0.462, "formation_energy_eV_per_atom": -0.332, "structure_is_by_analogy": true}], "energy_above_that_mixture_meV_per_atom": 20}, "structure": {"cell": {"a": 4.792, "b": 11.793, "c": 6.49, "beta": 111.46}, "sites": [["Y", "2a", 0, 0, 0], ["Cu", "2c", 0, 0, 0.5], ["Cu", "4e", 0.25, 0.25, 0], ["Cu", "8j", 0.1097, 0.3879, 0.2218], ["Cu", "8j", 0.1722, 0.1793, 0.3526], ["Al", "2d", 0, 0.5, 0.5]], "relaxed_in": "r²SCAN", "before_relaxation": {"source": "a calculated one from the Alexandria database", "space_group": "C2/m", "cell": {"a": 4.849, "b": 11.945, "c": 6.551, "beta": 111.32}, "sites": [["Y", "2a", 0, 0, 0], ["Cu", "2c", 0, 0, 0.5], ["Cu", "4e", 0.25, 0.25, 0], ["Cu", "8j", 0.1083, 0.3886, 0.2206], ["Cu", "8j", 0.1712, 0.1785, 0.3526], ["Al", "2d", 0, 0.5, 0.5]]}}, "notes_on_the_results": {"notes": ["The relaxed crystal is itself among the listed phases, one from Alexandria.", "No lower state came from starting with parallel spins."]}, "run_times": {"relaxation_and_ground_state": ["The learned potential PET-MAD, first guess at the structure, which DFT may not use (13 atoms): 12 s on 4 vCPUs (Intel Xeon).", "r²SCAN single point, 5 runs (13 atoms): from 20 s (240 k-points, light settings) to 64 s (640 k-points) on 4 vCPUs, summing to 3.0 min.", "r²SCAN relaxation (13 atoms, 240 k-points, 5 steps): 51 s on 4 vCPUs (Intel Xeon Platinum 8488C).", "r²SCAN relaxation (13 atoms, 640 k-points, 5 steps): 80 s on 16 vCPUs (Intel Xeon).", "r²SCAN single point with band energies (13 atoms, 324 k-points, bands at 410 k-points): 3 s on one H100 GPU.", "Together these used 38 vCPU-minutes and 3 s of an H100."]}}